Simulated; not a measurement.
{"formula": "Ba3Ag2Te4", "space_group": "C2/m", "property": "refractive index and optical absorption", "method": {"name": "r²SCAN+rVV10 by independent particles, moved to HSE06's gap, without excitons, local fields, phonons or spin–orbit coupling", "program": "dft", "known_error": "In our tests on 54 crystals with direct gaps over 1.2 eV, it missed the refractive index measured below the gap by 3% on average, while Abbe numbers were about a quarter too high, and absorption near the edge was often only half the measured."}, "notes": ["If p, d or f levels of Te form a band edge, spin–orbit coupling mixes them, which can brighten a weak or forbidden transition, though not one that parity forbids, and can shrink the spread between polarisations.", "The onsets share the error of HSE06's gap. In our tests on 80 compounds of Cu or Ag, HSE06 missed the measured gap by 0.35 eV on average, and was usually too narrow.", "Coordinates of k are in the reciprocal axes of the conventional cell.", "The remaining notes are on the crystal's structure and ground state.", "r²SCAN+rVV10 puts Cu's and Ag's filled d levels too high, so such a compound's gap is typically 0.6 to 1.1 eV too narrow, and can close.", "With spin–orbit coupling a gap in r²SCAN+rVV10 is usually too narrow, so it needn't be nearer the real one than the gap without."], "caution": "Some of these results are doubtful; see the notes after them.", "structure": {"cell": {"a": 15.866, "b": 4.638, "c": 10.136, "beta": 123.75}, "sites": [["Ag", "4i", 0.3076, 0, 0.6138], ["Ba", "2a", 0, 0, 0], ["Ba", "4i", 0.3663, 0, 0.2836], ["Te", "4i", 0.0848, 0, 0.4021], ["Te", "4i", 0.3202, 0, 0.9065]], "relaxed_in": "r²SCAN+rVV10", "starting_structure": "a calculated one from the Alexandria database"}, "values": {"refractive_index_at_long_wavelengths": 2.64, "electronic_permittivity": 7.0, "refractive_index_at_589_nm": 2.98, "refractive_index_at_589_nm_by_polarisation": {"at 20° from c": 2.91, "along b": 2.99, "at 14° from a": 3.05}, "birefringence_at_long_wavelengths": 0.084, "birefringence_at_589_nm": 0.144, "abbe_number": null, "onset_of_direct_absorption_at_1_per_μm_eV": 2.4, "onset_above_band_gap_eV": 0.38, "onset_of_direct_absorption_at_10_per_μm_eV": 2.73, "direct_absorption_at_589_nm_per_μm": 0, "efficiency_of_an_ideal_solar_cell_0.5_μm_thick_by_direct_absorption_percent": 12.3}, "ground_state": {"method": "r²SCAN+rVV10", "program": "dft", "energy_above_hull_meV_per_atom": 32, "magnetic_order": "none"}, "notes_on_the_results": {"notes": ["Every transition is moved up by 0.41 eV, which makes the least direct gap 2.28 eV, as in HSE06. The band gap in HSE06 is 2.03 eV, and without phonons nothing is absorbed between the two.", "The transition across r²SCAN+rVV10's least direct gap, at the zone-boundary point k = (1, 0, 0), is forbidden or nearly so: its Kane energy 2|p|²/m is under 0.01 eV. The first transition at that point whose mean Kane energy is 1 eV or more lies 0.58 eV higher.", "Some polarisation reaches 1 per μm at 2.34 eV, and at 2.48 eV all of them do, a spread of 0.13 eV. The first polarisation lies along b and the last at 48° from a, 90° apart.", "Up to 9 eV, the mean ε₂, smoothed, has a peak of 11 at 4.5 eV.", "The mean index rises by 0.4316 from 656 to 486 nm, for an Abbe number of 4.6, which doesn't count, since the crystal absorbs at or near those wavelengths.", "Sunlight (AM1.5G) offers 14.0 mA/cm² above the band gap of 2.03 eV, of which a film 500 nm thick on a mirror, with no reflection at its front, absorbs 7.8 by direct transitions. With only the radiative loss of a perfect absorber with that gap, a film's efficiency would be 12.3%.", "Spin–orbit coupling, which is left out, narrows the least direct gap by 0.22 eV, and may move the onsets by as much. The absorption at 589 nm could then be much stronger."]}, "run_times": {"this_property": ["HSE06 single point with band energies (9 atoms, 36 k-points, bands at 4 k-points): 34 s on 16 vCPUs (AMD EPYC).", "r²SCAN+rVV10 single point with independent-particle optics, 2 runs (9 atoms, 60 k-points): 37 s (1 k-point for the optics, 34 empty bands) and 12 min (69 empty bands) on 4 vCPUs (AMD EPYC).", "Together these used 59 vCPU-minutes."]}}